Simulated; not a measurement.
{"formula": "La3Ir2", "space_group": "R-3", "property": "plasma frequency and Fermi velocity", "method": {"name": "r²SCAN", "program": "The DFT code and BoltzTraP2 26.3.1", "known_error": "In our tests on 28 metals, its plasma frequencies missed the measured ones by 13% in the median and were mostly too high, most of all in the magnets Fe and FeSn, at 1.7 and 2.6 times the measured."}, "notes": ["BoltzTraP2 interpolated the bands from 6564 irreducible k-points. The sums over the Fermi surface are at 300 K, without spin–orbit coupling. The plasma frequency is Drude's, unscreened. All electrons are taken to have one mean free path λ, which isn't calculated. Correlations that make electrons heavier are left out."], "values": {"plasma_frequency_eV": 2.08, "rms_fermi_velocity_1e5_m_per_s": 2.32, "resistivity_times_mean_free_path_1e-16_ohm_m2": 29.1, "lowest_plasma_frequency_eV": 2.05, "highest_plasma_frequency_eV": 2.1, "resistivity_times_mean_free_path_along_best_axis_1e-16_ohm_m2": 28.7, "resistivity_times_mean_free_path_along_worst_axis_1e-16_ohm_m2": 30.0}, "structure": {"cell": {"a": 8.914, "c": 17.447}, "sites": [["La", "3a", 0, 0, 0], ["La", "6c", 0, 0, 0.1977], ["La", "18f", 0.0127, 0.2661, 0.5931], ["Ir", "18f", 0.0168, 0.6162, 0.5717]], "relaxed_in": "r²SCAN", "starting_structure": "a calculated one from the Materials Project"}, "ground_state": {"method": "r²SCAN", "program": "dft", "energy_above_hull_meV_per_atom": 10, "magnetic_order": "none"}, "notes_on_the_results": {"notes": ["The plasma frequency is 2.10 eV in the ab plane and 2.05 along c, with a root mean square of 2.08.", "The resistivity times λ is 28.7 × 10⁻¹⁶ Ω m² in the ab plane and 30.0 along c, with a harmonic mean of 29.1."]}, "run_times": {"this_property": ["r²SCAN single point with band energies, 31 runs (15 atoms, 5×5×5 k-mesh): from 12 s (bands at 40 k-points) to 76 s (bands at 385 k-points) on 16 vCPUs, summing to 19 min.", "BoltzTraP2, band interpolation and Boltzmann transport, 5 runs (15 atoms): from 2 s (9 bands, 40 irreducible k-points) to 30 s (10 bands, 2,314 irreducible k-points) on 4 vCPUs (AMD EPYC), summing to 42 s.", "BoltzTraP2, band interpolation and Boltzmann transport (15 atoms, 10 bands, 6,564 irreducible k-points): 2.0 min on 32 vCPUs (Intel Xeon).", "Together these used 6.2 vCPU-hours."]}}